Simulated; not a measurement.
{"formula": "SrAuGa6", "space_group": "P4/mmm", "property": "plasma frequency and Fermi velocity", "method": {"name": "r²SCAN", "program": "The DFT code and BoltzTraP2 26.3.1", "known_error": "In our tests on 28 metals, its plasma frequencies missed the measured ones by 13% in the median and were mostly too high, most of all in the magnets Fe and FeSn, at 1.7 and 2.6 times the measured."}, "notes": ["The sums over the Fermi surface are at 300 K, without spin–orbit coupling. The plasma frequency is Drude's, unscreened. All electrons are taken to have one mean free path λ, which isn't calculated. Correlations that make electrons heavier are left out."], "caution": "Some of these results are doubtful; see the notes after them.", "structure": {"cell": {"a": 4.511, "c": 7.918}, "sites": [["Sr", "1a", 0, 0, 0], ["Au", "1b", 0, 0, 0.5], ["Ga", "2h", 0.5, 0.5, 0.157], ["Ga", "4i", 0, 0.5, 0.3252]], "relaxed_in": "r²SCAN", "starting_structure": "a calculated one from the Open Quantum Materials Database"}, "values": {"plasma_frequency_eV": 5.56, "rms_fermi_velocity_1e5_m_per_s": 8.7, "resistivity_times_mean_free_path_1e-16_ohm_m2": 15.0, "lowest_plasma_frequency_eV": 3.68, "highest_plasma_frequency_eV": 6.3, "resistivity_times_mean_free_path_along_best_axis_1e-16_ohm_m2": 11.9, "resistivity_times_mean_free_path_along_worst_axis_1e-16_ohm_m2": 30.4}, "ground_state": {"method": "r²SCAN", "program": "dft", "energy_above_hull_meV_per_atom": 0, "magnetic_order": "none"}, "notes_on_the_results": {"notes": ["The plasma frequency is 6.30 eV in the ab plane and 3.68 along c, with a root mean square of 5.56. On their own k-mesh, these sums have 0.31 states per eV and atom at the Fermi level.", "The resistivity times λ is 11.9 × 10⁻¹⁶ Ω m² in the ab plane and 30.4 along c, with a harmonic mean of 15.0.", "A check of the slopes at some points suggests that the interpolation makes the plasma frequency about 3% too low."]}, "run_times": {"this_property": ["r²SCAN single point with band energies, 2 runs (8 atoms, 294 k-points): 18 s (bands at 56 k-points) and 25 s (bands at 135 k-points) on 4 vCPUs (AMD EPYC).", "r²SCAN single point with band energies, 18 runs (8 atoms, 294 k-points): from 11 s (bands at 315 k-points) to 59 s (bands at 2,550 k-points) on 16 vCPUs, summing to 8.4 min.", "BoltzTraP2, band interpolation and Boltzmann transport, 5 runs (8 atoms, 4 bands): from 6 s (315 irreducible k-points) to 38 s (2,040 irreducible k-points) on 4 vCPUs (AMD EPYC), summing to 77 s.", "BoltzTraP2, band interpolation and Boltzmann transport, 2 runs (8 atoms, 4 bands): 2.4 min (5,544 irreducible k-points) and 23 min (15,300 irreducible k-points) on 32 vCPUs.", "Together these used 16 vCPU-hours."]}}